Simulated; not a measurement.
{"formula": "K4Ce3HfS8", "space_group": "R-3m", "property": "magnetic ground state among collinear orders", "method": {"name": "r²SCAN+rVV10", "program": "dft", "known_error": "On compounds of Ce, Yb and the actinides in our tests, it told rightly whether a magnet has a net moment or is an antiferromagnet in 29 of 41, and gave moments to 30 of 43 that have no magnetic order. Its competing phases and elements may have used any of our builds. Put on one zero, their energies agreed within 0.13 meV per atom in nine of ten, but about one magnetic run in fifty ended in another state."}, "notes": ["The moments are spins alone, and a site's is that within a sphere whose radius is about 0.4 of its atom's shortest bond.", "The polarisation is averaged over about 0.1 eV.", "r²SCAN leaves the 4f electron of trivalent Ce at the Fermi level, which can make an insulator a metal. A partly filled 4f shell has several states in r²SCAN, and a calculation can end in one that is up to 0.1 eV per atom above the lowest.", "r²SCAN+rVV10 can give a metal moments that are too large, or that the real one lacks, and can choose the wrong order.", "The moment on Ce is the spin alone, without the orbital moment, which opposes the spin and is usually larger."], "caution": "Some of these results are doubtful; see the notes after them.", "values": {"magnetic_order": "ferrimagnetic", "kind_of_order_is_decided_in_this_method": false, "net_moment_μB_per_formula_unit": 1.25, "magnetisation_T": 0.034, "site_moments_μB": {"Ce": [1.01, -0.99], "Hf": 0.04}, "spin_polarisation_at_fermi_level_percent": 19, "list_of_orders": [{"order": "the ground state's order (spins opposed in 2/3 of the Ce–Ce pairs at 4.08 Å, 2/3 at 7.07 Å and 2/3 at 7.66 Å)", "energy_meV_per_magnetic_atom": -58}, {"order": "spins opposed in 2/3 of the Ce–Ce pairs at 4.08 Å, 2/3 at 7.07 Å and 1/3 at 7.66 Å", "energy_meV_per_magnetic_atom": -35}, {"order": "spins opposed in 2/3 of the Ce–Ce pairs at 4.08 Å, 1/3 at 7.07 Å and 1/3 at 7.66 Å", "energy_meV_per_magnetic_atom": -18.3}, {"order": "parallel spins", "energy_meV_per_magnetic_atom": 0}]}, "structure": {"cell": {"a": 8.164, "c": 21.871}, "sites": [["K", "3a", 0, 0, 0], ["K", "9e", 0.5, 0, 0], ["Ce", "9d", 0.5, 0, 0.5], ["Hf", "3b", 0, 0, 0.5], ["S", "6c", 0, 0, 0.2396], ["S", "18h", 0.1528, 0.8472, 0.5678]], "relaxed_in": "r²SCAN+rVV10", "starting_structure": "a calculated one from the Alexandria database"}, "ground_state": {"method": "r²SCAN+rVV10", "program": "dft", "energy_above_hull_meV_per_atom": 43}, "notes_on_the_results": {"notes": ["By their coarse meshes of k-points, the list's energies can be several meV off.", "The magnetic order is undecided, since the states that were compared may fill their orbitals differently. The values are for the one that ends lowest. Spins are opposed in 2/3 of the Ce–Ce pairs at 4.08 Å.", "This is the lowest state found from six collinear starts. The list's distances and energies, per Ce, are from rougher runs with fewer k-points, on the structure relaxed from parallel spins. With the full k-points, and relaxed only where that promised a gain, this state lies 59 meV per Ce below parallel spins. Relaxing this order promised next to no gain, so its structure is the one to which the parallel start relaxed. The list leaves out further states, from +2.1 up.", "In our runs on such 4f spins, the parallel order and the best opposed one mostly lie within a few meV, so a difference this large probably comes from another filling of the 4f orbitals. So the order is in doubt.", "Its bands and formation energy have no values with spin–orbit coupling, since the run with it ended with other moments than the run without, which may or may not be the coupling's doing.", "The sizes of their spin moments in μB with the coupling, and in brackets without it, are: Ce 1.02 (1.00), net 3.57 (1.40) per formula unit."]}}